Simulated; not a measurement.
{"formula": "Sc2TeSe2", "space_group": "Immm", "property": "point defect", "of": {"defect": "interstitial Se"}, "method": {"name": "HSE06 supercell at one k-point, with the atoms held where r²SCAN+rVV10 left them after a search in PBEsol, and corrected for its size", "program": "VASP 6.6.1, with our DFT code for the band gap and the permittivities, and pydefect 0.10.1 for the correction"}, "notes": ["Charges from 0 to −2 were calculated, in a supercell of 50 atoms whose images lie 11.4 Å apart. There, at one mean-value k-point, away from Γ, VASP relaxed ten defect structures with PBEsol, and then, with r²SCAN+rVV10, the best at each charge that the defect held. A relaxation stops, often at its first step in the second functional, once it is predicted to gain under 4 meV more in the first or 8 meV in the second, and that gain is counted. One that runs out of steps may have up to 50 meV left. The size correction (after Kumagai and Oba) uses a static permittivity of 17 to 25 by axis.", "Each charge's spin was chosen at a k-point that splits degenerate levels, and in PBEsol unless another came close there, so a higher one may be the true one. Only its likeliest places were calculated, so a lower one may have been missed. Only the nearest neighbours are listed, so longer bonds may be left out.", "The remaining notes are on the crystal's structure and ground state.", "Without spin–orbit coupling, a narrow gap in r²SCAN+rVV10 of a compound of Sb, Te, Hg or Tl can be too wide as well as too narrow.", "With spin–orbit coupling a gap in r²SCAN+rVV10 is usually too narrow, so it needn't be nearer the real one than the gap without."], "caution": "Some of these results are doubtful; see the notes after them.", "values": {"host_band_gap_eV": 1.34, "stable_charges": [0, -1], "further_charges_may_be_stable": true, "transition_levels": [{"charges": "0/-1", "above_valence_band_eV": 1.32, "below_conduction_band_eV": 0.02}]}, "structure": {"cell": {"a": 3.96, "b": 5.354, "c": 12.522}, "sites": [["Sc", "4i", 0, 0, 0.1687], ["Te", "2b", 0, 0.5, 0.5], ["Se", "4j", 0.5, 0, 0.3142]], "relaxed_in": "r²SCAN+rVV10", "starting_structure": "a calculated one, made by putting other elements into a structure from the Materials Project or the Crystallography Open Database and relaxing it with the learned potential PET-OMat"}, "ground_state": {"method": "r²SCAN+rVV10", "program": "our DFT code", "energy_above_hull_meV_per_atom": 33, "magnetic_order": "none"}, "notes_on_the_results": {"notes": ["VASP then ran HSE06 on three of the defect's structures and on the perfect cell, with the atoms held. Those are the states that were stable in r²SCAN or might become so, and the hybrid hasn't tested any other charge. The valence-band top is the perfect cell's highest level, moved by r²SCAN's step from its k-point to the true top, and the gap of 1.3 eV is HSE06's by our DFT code. These values leave out spin–orbit coupling, which narrows the ground state's gap by 0.15 eV.", "As the Fermi level rises through the gap, the defect's charge goes from 0 to −1. (0/−1) lies 1.32 eV above the valence-band top and 0.02 eV below the conduction-band bottom. No positive state was found to be stable in the gap.", "Counting from the valence-band top, the study from r²SCAN+rVV10's energies, in the same gap, has (0/−1) at 1.16 eV; (−1/−2) at 1.24 eV.", "At a charge of −1, with one unpaired electron and 65% of the atoms' spin on one Se and one Te, it has 1 Te at 2.83 Å, 4 Sc at 2.88 to 2.92 Å and 4 Se at 3.39 Å, and one Te atom has moved 1.5 Å away from it. At a charge of 0, it has 1 Te at 2.62 Å and 4 Sc at 2.89 to 2.93 Å, and one Te atom has moved 1.5 Å away from it.", "No run was made at a positive charge, since the search stops where PBEsol shows no level of the defect's own for more holes, so such a state isn't ruled out. Not every starting structure settled in the search for a distortion that traps a hole at a charge of −2, so a lower state at a charge of −1 may have been missed.", "The level (0/−1) lies so near the conduction-band bottom that the charge −1 may not be stable."], "on_the_method": {"known_error": "This sort of defect wasn't checked systematically, but donors' levels deeper than 0.1 eV were 0.3 eV from measured ones on average, and anion vacancies' 0.5 eV."}}, "run_times": {"this_property": ["Our DFT code, r²SCAN single point, 2 runs (5 atoms): 7 s (72 k-points) and 12 s (320 k-points) on 4 vCPUs (AMD EPYC).", "Our DFT code, r²SCAN single point with band energies, 2 runs (5 atoms, 72 k-points): 8 s (bands at 28 k-points) and 10 s (bands at 78 k-points) on 4 vCPUs (AMD EPYC).", "Our DFT code, HSE06 single point with band energies (5 atoms, 135 k-points, bands at 6 k-points): 76 s on 16 vCPUs (AMD EPYC).", "Our DFT code, r²SCAN single point with band energies (5 atoms, 144 k-points, bands at 4 k-points): 7 s on 4 vCPUs (AMD EPYC).", "Our DFT code, r²SCAN DFPT Γ-point phonons, permittivity and Born charges with their ground state (5 atoms, 135 k-points, further k-points of its own for the field's response): 27 s on 16 vCPUs (AMD EPYC).", "pydefect, finite-size charge corrections, 19 runs: 2 to 5 s each on 4 vCPUs, summing to 52 s.", "Its runs, timed or not, include those on the perfect crystal, and the semilocal search for the defect's structures."]}}